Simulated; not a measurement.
{"formula": "Ba3AlP3", "space_group": "Cmce", "property": "Bader charges", "method": {"name": "r²SCAN+rVV10, with Bader's analysis of the density", "program": "our DFT code", "known_error": "In our tests on over 100 crystals, our DFT code's and VASP's mean charges of an element differed by 0.01 e in the median, and by about 0.3 e at most, in perchlorates, where our DFT code's match a calculation with all the electrons."}, "notes": ["Sites are numbered by element in the order of the structure's list, and are given only where an element's atoms differ by 0.05 e or more.", "A Bader charge is not an oxidation state: in a salt it's usually smaller, and in an alloy it also counts how the atoms share the space.", "Our own script averages the atoms' charges, and gives any maximum of the density on a bond between two like atoms of a non-metal or metalloid to those atoms."], "caution": "The crystal's structure or ground state is in some doubt; see the notes after the results.", "values": {"mean_charges_e": {"Ba": 1.33, "Al": 2.06, "P": -2.02}, "charges_of_unlike_sites_e": {"P1": -2.09, "P2": -1.99}, "mean_basin_volumes_Å3": {"Ba": 29.2, "Al": 6.5, "P": 39.3}}, "structure": {"cell": {"a": 19.324, "b": 6.753, "c": 12.98}, "sites": [["Ba", "8f", 0, 0.1619, 0.1561], ["Ba", "16g", 0.1759, 0.1831, 0.8699], ["Al", "8d", 0.4183, 0, 0], ["P", "8f", 0, 0.2032, 0.4081], ["P", "16g", 0.155, 0.1849, 0.6172]], "relaxed_in": "r²SCAN+rVV10", "starting_structure": "a measured one from the Crystallography Open Database"}, "ground_state": {"method": "r²SCAN+rVV10", "program": "our DFT code", "energy_above_hull_meV_per_atom": 0, "magnetic_order": "none"}, "notes_on_the_results": {"notes": ["The remaining notes are on the crystal's structure and ground state.", "At its size, the gap in r²SCAN+rVV10 is typically 20 to 40% too narrow, by our tests, and can be under half the real one."]}, "run_times": {"this_property": ["Our DFT code, r²SCAN+rVV10 single point with Bader charges (28 atoms, 48 k-points): 27 s on 16 vCPUs (AMD EPYC)."]}}